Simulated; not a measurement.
{"material": "amorphous SiO₂/largely crystalline HfO₂ with an oxide layer of 75% V and 25% Mg", "family": "dipole layers between amorphous silica and largely crystalline hafnia", "design": {"dopant": "Mg", "codopant": "V", "share": 75}, "added_cations_1e14_per_cm2": {"Mg": 1.81, "V": 5.44}, "method": "Learned potentials made this structure. NEP89 quenched the two films, and PET-MAD relaxed them, and then, with every mass set to 25 u, melted the middle of the stack at 5000 K, held it at 3200 K for 4.5 ps, cooled it to 1400 K in 9 ps and then to 100 K, and relaxed it. r²SCAN at 500 eV (PAW, Γ point, dipole correction) then relaxed it for up to 12 steps, towards 0.12 eV/Å. Atoms tagged 0 stayed where the potentials put them, and those tagged 2 moved as one body. The undoped stacks' and crystalline oxides' values were calculated beforehand in the DFT code, with the same PAW files. A threshold shift is the vacuum step of a blank, which is the same stack with a layer of HfO₂, less this stack's.", "check_against_measurements": "This method missed its check: for six elements, differences between mean shifts were 0.32 V off, where 0.25 was allowed and predicting no change gives 0.44. That supports a large change's direction, and not its size. The other quantities are unchecked. No measured shift was compared for V.", "limits": "There is no silicon channel, gate metal or fixed charge, and the layer was put at the interface by hand. The potentials have no explicit long-range electrostatics. PET-MAD's energies favour large dipoles more than r²SCAN's do, so it probably exaggerates differences between layers. The slab's free faces can set its gap. The melt's height is fixed by an assumed volume for each oxide, which the added thickness mostly repeats.", "note": "This is one small glass. Its step scatters from glass to glass by 0.6 to 1.2 V, depending on the layer, so only the mean of many is a prediction. A state's shares are as the DFT code divides it among the atoms, and another division would give other shares.", "zero_of_the_shifts": "The blank only adds HfO₂ to HfO₂, which should shift nothing, yet its vacuum step lies 0.26 ± 0.05 V from that of the stack with no layer, for an unknown cause. So the zero of these shifts is unsure by about that much, and those from the blank were mostly more negative than the measured ones. This layer's mean shift is negative from the blank and positive from the stack with no layer, so the calculation doesn't show which way it moves a threshold.", "threshold_shift_of_all_cells_V": {"mean": -0.154, "standard_error": 0.07, "cells": 122, "mean_from_the_stack_with_no_layer": 0.121}, "r2SCAN": {"vacuum_step_hafnia_less_silica_eV": -1.394, "slab_gap_eV": 1.931, "highest_filled_state_shares": {"O": 0.93, "Si": 0.04, "Hf": 0.0, "V": 0.01, "Mg": 0.02}, "lowest_empty_state_shares": {"O": 0.26, "Si": 0.01, "Hf": 0.01, "V": 0.72, "Mg": 0.0}, "threshold_shift_V": -0.021, "largest_force_left_eV_per_angstrom": 0.08, "dopants": {"Mg": {"effective_coordination_number": 3.2, "oxygen_bond_angstrom": 1.994, "share_of_its_oxygens_on_Si": 0.71, "share_of_its_oxygens_on_Hf": 0.43}, "V": {"effective_coordination_number": 4.08, "oxygen_bond_angstrom": 1.739, "share_of_its_oxygens_on_Si": 0.21, "share_of_its_oxygens_on_Hf": 0.62}}, "Si_O_Si_bridges": 43, "oxygens_on_one_Si": 10, "O_O_bonds": 0}, "structure_from_the_learned_potentials": {"cell_angstrom": [10.5, 10.5, 29.0], "elements": "O O O O O Si Si O Si Si Si O Si Si O O O Si O Si Si O O Si Si Si O O O O O Si O O O O O O O O Si O O O Si O O O O O O O O Si O O O Si Si O Si Si Si O Si O Si O O O O O Hf O O O Hf O Hf O O O O O O O Hf O O O Hf Hf O O O O Hf O O O O O O Hf Hf O Hf O Hf O O Hf O O Hf Hf O O Hf O Hf O Hf O Hf O Hf O O Hf O Hf O O Hf O O O O O O O Hf Hf O O V V V O O V O O V Mg O O O O Mg O O O O O O V O", "tags": "1010110000001111001011010011000100110011101000010101110010110100101101102112222212121122122122212121111111122221112221122112111222121212212112111111111111111111111111111", "positions_angstrom": [[8.273, 6.385, 11.955], [6.463, 9.793, 5.064], [5.324, 2.212, 13.384], [7.145, 3.904, 5.445], [0.052, 6.243, 16.399], [9.36, 0.816, 8.838], [5.062, 9.721, 5.902], [4.737, 3.018, 5.988], [2.286, 0.317, 5.982], [1.471, 7.931, 7.251], [6.609, 5.971, 8.337], [3.157, 4.156, 7.718], [2.27, 9.602, 12.587], [6.416, 3.421, 13.405], [1.206, 8.148, 8.869], [1.732, 9.591, 11.049], [5.326, 6.929, 7.963], [5.747, 4.28, 6.18], [5.281, 6.052, 16.505], [3.699, 2.698, 7.178], [0.555, 8.931, 10.139], [6.142, 10.204, 12.069], [3.79, 0.089, 5.346], [3.879, 1.817, 12.755], [8.681, 3.822, 6.013], [6.807, 9.943, 8.331], [10.022, 10.077, 9.639], [4.398, 5.972, 12.507], [4.597, 8.189, 5.792], [6.177, 4.528, 7.731], [0.676, 4.201, 8.357], [3.768, 1.662, 9.809], [8.748, 3.639, 7.633], [8.982, 10.395, 5.125], [7.711, 2.759, 14.121], [6.594, 5.78, 9.975], [1.889, 9.407, 6.693], [8.011, 6.479, 7.617], [9.76, 2.206, 9.568], [7.723, 0.719, 8.806], [2.177, 4.006, 9.033], [4.516, 2.015, 8.397], [4.078, 2.377, 11.25], [9.978, 0.842, 7.341], [9.97, 1.032, 5.725], [5.452, 10.163, 7.441], [8.366, 7.775, 5.302], [1.019, 9.772, 13.576], [2.732, 6.909, 6.998], [10.207, 7.938, 11.126], [0.962, 0.732, 5.118], [4.742, 8.14, 11.246], [2.301, 2.396, 9.523], [9.403, 7.454, 12.439], [9.45, 2.54, 5.366], [2.49, 1.681, 6.855], [2.687, 2.478, 13.688], [7.912, 9.303, 5.643], [5.375, 9.615, 10.821], [6.404, 9.125, 9.637], [9.066, 6.73, 6.357], [7.742, 5.16, 11.042], [4.341, 6.862, 6.653], [4.889, 5.607, 5.748], [4.374, 7.52, 12.76], [9.337, 5.275, 5.675], [9.706, 3.698, 8.932], [4.248, 0.108, 10.1], [0.046, 7.358, 6.687], [2.67, 5.07, 10.081], [8.944, 4.593, 10.103], [7.828, 9.237, 7.277], [9.661, 9.472, 22.396], [6.543, 4.257, 18.376], [8.52, 5.366, 14.947], [0.274, 0.722, 22.116], [6.992, 7.722, 23.487], [5.841, 2.472, 23.926], [4.401, 2.47, 22.406], [3.033, 9.463, 23.869], [9.411, 9.402, 20.252], [0.589, 5.972, 23.932], [9.886, 0.528, 18.453], [5.841, 5.975, 23.926], [1.558, 9.735, 19.511], [1.658, 6.004, 19.944], [6.993, 4.222, 23.492], [3.032, 5.967, 23.88], [4.108, 9.46, 20.263], [0.274, 4.22, 22.12], [9.658, 2.472, 22.399], [2.698, 7.807, 19.748], [2.996, 0.72, 21.921], [5.521, 4.22, 22.11], [3.032, 2.462, 23.885], [1.421, 2.27, 16.376], [9.66, 5.972, 22.395], [4.158, 2.529, 20.243], [0.589, 2.469, 23.936], [9.308, 4.331, 18.283], [9.449, 2.505, 20.124], [4.17, 0.738, 18.334], [6.72, 0.718, 18.233], [5.505, 2.435, 18.607], [0.14, 5.987, 18.518], [9.291, 7.945, 18.256], [7.971, 7.768, 19.851], [5.522, 7.718, 22.101], [4.404, 5.968, 22.406], [2.999, 7.708, 21.92], [8.28, 2.476, 23.864], [5.464, 9.506, 18.561], [0.072, 9.449, 16.582], [4.127, 5.944, 20.28], [1.741, 7.717, 23.505], [1.739, 4.217, 23.512], [8.249, 4.222, 21.907], [10.06, 1.252, 14.511], [5.43, 6.007, 18.72], [8.249, 0.726, 21.907], [6.99, 0.723, 23.49], [9.421, 6.054, 20.206], [2.862, 0.739, 19.83], [8.28, 9.473, 23.857], [2.728, 4.225, 19.684], [1.266, 4.316, 18.182], [8.157, 0.679, 19.752], [2.996, 4.21, 21.928], [0.59, 9.47, 23.933], [4.406, 9.468, 22.398], [3.235, 7.772, 15.644], [1.741, 0.718, 23.508], [4.079, 4.29, 18.226], [0.277, 7.723, 22.111], [7.983, 4.236, 19.809], [5.841, 9.472, 23.919], [8.281, 5.976, 23.859], [1.647, 2.307, 19.527], [8.251, 7.72, 21.904], [6.942, 2.421, 20.057], [6.882, 9.533, 20.078], [5.519, 0.722, 22.104], [10.498, 2.651, 18.284], [9.978, 9.724, 14.71], [3.154, 4.314, 15.56], [6.941, 4.098, 12.002], [8.565, 1.672, 15.189], [1.878, 3.185, 15.087], [10.498, 9.23, 18.349], [5.403, 7.997, 14.004], [7.956, 0.019, 15.1], [4.798, 7.756, 15.788], [4.079, 7.727, 18.342], [5.357, 9.203, 16.447], [4.856, 4.37, 15.928], [6.862, 9.458, 13.649], [5.716, 4.507, 14.415], [0.512, 4.098, 14.607], [6.892, 5.987, 20.166], [6.579, 7.716, 18.36], [4.264, 5.89, 10.616], [5.352, 2.883, 16.448], [10.406, 6.803, 13.555], [8.733, 8.678, 13.33], [8.958, 2.258, 16.684], [2.926, 8.198, 13.013], [1.19, 7.802, 18.308], [10.08, 5.65, 14.909], [3.407, 0.261, 12.764]]}, "structure_after_r2SCAN": {"cell_angstrom": [10.5, 10.5, 29.0], "elements": "O O O O O Si Si O Si Si Si O Si Si O O O Si O Si Si O O Si Si Si O O O O O Si O O O O O O O O Si O O O Si O O O O O O O O Si O O O Si Si O Si Si Si O Si O Si O O O O O Hf O O O Hf O Hf O O O O O O O Hf O O O Hf Hf O O O O Hf O O O O O O Hf Hf O Hf O Hf O O Hf O O Hf Hf O O Hf O Hf O Hf O Hf O Hf O O Hf O Hf O O Hf O O O O O O O Hf Hf O O V V V O O V O O V Mg O O O O Mg O O O O O O V O", "tags": "1010110000001111001011010011000100110011101000010101110010110100101101102112222212121122122122212121111111122221112221122112111222121212212112111111111111111111111111111", "positions_angstrom": [[8.246, 6.488, 11.908], [6.463, 9.793, 5.064], [5.445, 2.303, 13.343], [7.145, 3.904, 5.445], [0.495, 6.577, 16.055], [9.336, 0.864, 8.824], [5.062, 9.721, 5.902], [4.737, 3.018, 5.988], [2.286, 0.317, 5.982], [1.471, 7.931, 7.251], [6.609, 5.971, 8.337], [3.157, 4.156, 7.718], [2.309, 9.707, 12.464], [6.506, 3.542, 13.302], [1.2, 8.159, 8.852], [1.784, 9.654, 10.925], [5.326, 6.929, 7.963], [5.747, 4.28, 6.18], [5.444, 6.396, 16.145], [3.699, 2.698, 7.178], [0.558, 9.0, 10.082], [6.14, 10.228, 12.103], [3.79, 0.089, 5.346], [4.025, 1.885, 12.671], [8.681, 3.822, 6.013], [6.807, 9.943, 8.331], [10.03, 10.145, 9.603], [4.286, 6.029, 12.47], [4.597, 8.189, 5.792], [6.177, 4.528, 7.731], [0.676, 4.201, 8.357], [3.8, 1.668, 9.802], [8.748, 3.639, 7.633], [8.982, 10.395, 5.125], [7.839, 3.0, 14.037], [6.599, 5.838, 9.958], [1.889, 9.407, 6.693], [8.011, 6.479, 7.617], [9.727, 2.248, 9.572], [7.703, 0.746, 8.778], [2.179, 4.013, 9.036], [4.516, 2.015, 8.397], [4.244, 2.432, 11.171], [9.978, 0.842, 7.341], [9.97, 1.032, 5.725], [5.452, 10.163, 7.441], [8.366, 7.775, 5.302], [1.013, 9.93, 13.365], [2.732, 6.909, 6.998], [10.141, 8.063, 11.039], [0.962, 0.732, 5.118], [4.754, 8.16, 11.202], [2.327, 2.409, 9.561], [9.361, 7.589, 12.362], [9.45, 2.54, 5.366], [2.49, 1.681, 6.855], [2.833, 2.66, 13.503], [7.912, 9.303, 5.643], [5.41, 9.635, 10.833], [6.448, 9.144, 9.656], [9.066, 6.73, 6.357], [7.776, 5.251, 10.986], [4.341, 6.862, 6.653], [4.889, 5.607, 5.748], [4.351, 7.576, 12.725], [9.337, 5.275, 5.675], [9.706, 3.732, 8.926], [4.28, 0.119, 10.097], [0.046, 7.358, 6.687], [2.666, 5.1, 10.058], [8.987, 4.696, 10.058], [7.828, 9.237, 7.277], [10.14, 9.9, 21.961], [6.976, 4.658, 17.94], [8.744, 5.616, 14.972], [0.753, 1.151, 21.682], [7.472, 8.15, 23.052], [6.32, 2.9, 23.491], [4.881, 2.899, 21.972], [3.512, 9.892, 23.434], [9.906, 9.776, 19.801], [1.068, 6.401, 23.497], [10.362, 0.954, 18.145], [6.321, 6.404, 23.491], [2.026, 10.142, 19.129], [2.128, 6.409, 19.567], [7.473, 4.651, 23.057], [3.511, 6.395, 23.445], [4.595, 9.842, 19.8], [0.754, 4.649, 21.685], [10.138, 2.901, 21.964], [3.174, 8.198, 19.328], [3.475, 1.149, 21.486], [6.001, 4.649, 21.676], [3.512, 2.891, 23.45], [1.704, 2.501, 16.161], [10.139, 6.401, 21.96], [4.617, 2.946, 19.823], [1.069, 2.898, 23.501], [9.761, 4.748, 17.874], [9.9, 2.944, 19.745], [4.611, 1.148, 17.916], [7.166, 1.138, 17.796], [5.945, 2.834, 18.202], [0.593, 6.402, 18.146], [9.751, 8.251, 17.899], [8.41, 8.158, 19.419], [6.002, 8.147, 21.666], [4.884, 6.397, 21.971], [3.478, 8.137, 21.486], [8.76, 2.904, 23.429], [5.945, 9.965, 18.098], [0.382, 9.828, 16.325], [4.595, 6.427, 19.817], [2.221, 8.146, 23.071], [2.219, 4.646, 23.077], [8.728, 4.65, 21.472], [10.182, 1.479, 14.294], [5.905, 6.4, 18.275], [8.728, 1.155, 21.472], [7.469, 1.151, 23.055], [9.871, 6.439, 19.819], [3.317, 1.152, 19.414], [8.76, 9.901, 23.422], [3.156, 4.62, 19.286], [1.72, 4.709, 17.812], [8.611, 1.12, 19.329], [3.476, 4.638, 21.493], [1.07, 9.898, 23.498], [4.885, 9.897, 21.963], [3.245, 8.405, 15.517], [2.221, 1.147, 23.073], [4.496, 4.69, 17.804], [0.756, 8.151, 21.677], [8.443, 4.648, 19.382], [6.321, 9.9, 23.485], [8.76, 6.404, 23.424], [2.102, 2.715, 19.169], [8.731, 8.148, 21.47], [7.408, 2.83, 19.629], [7.374, 9.955, 19.619], [5.999, 1.151, 21.67], [10.942, 3.052, 17.912], [10.034, 9.949, 14.548], [3.313, 4.609, 15.304], [7.002, 4.124, 11.864], [8.75, 1.932, 15.066], [2.081, 3.442, 14.85], [10.936, 9.635, 18.075], [5.372, 8.07, 13.93], [8.121, 0.286, 15.048], [4.781, 8.176, 15.765], [4.495, 8.138, 17.786], [5.68, 9.647, 15.989], [5.014, 4.684, 15.718], [6.783, 9.589, 13.806], [5.842, 4.752, 14.176], [0.667, 4.261, 14.383], [7.346, 6.393, 19.727], [6.996, 8.128, 17.916], [4.232, 5.988, 10.582], [5.602, 3.174, 16.131], [10.486, 6.902, 13.319], [8.729, 8.777, 13.321], [9.247, 2.603, 16.502], [2.916, 8.3, 12.934], [1.649, 8.205, 17.953], [10.294, 5.847, 14.724], [3.439, 0.371, 12.698]]}, "run_times": ["melt and quench of 2 cells with the learned potential PET-MAD, 64 runs (169 atoms): 4,422 to 5,879 s each on 4 vCPUs (AMD EPYC).", "r²SCAN relaxation, 128 runs (169 atoms): 109 to 1,428 s each on 16 vCPUs (AMD EPYC, Intel Xeon).", "HSE06 single point, 4 runs (169 atoms): 686 to 1,022 s each on 16 vCPUs (AMD EPYC)."]}